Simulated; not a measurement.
{"property": "formation energy and charge levels of a defect in a 2D semiconductor or insulator", "host": "monolayer phosphorene (black phosphorus)", "formula": "P", "defect": "Si on a site of P", "symbol": "Si_P", "series": ["Atoms on a site of P, in monolayer phosphorene, with what is put in changing", "Monolayers with Si on the site of an atom, with the host changing"], "method": "Plane-wave PAW DFT in our DFT code, on a free-standing monolayer that repeats only in its plane, with no symmetry and no vibrations. r²SCAN+rVV10 made 78 rough relaxations in a cell of 48 sites at one k-point, from different sites, remade bonds, random moves and net spins, and from the lowest neutral shapes among 120 relaxations in the learned potential PET-MAD and in another. r²SCAN+rVV10 relaxed the lowest few at each charge in the main cell of 144 sites at Γ, and HSE06, which has no dispersion here, relaxed the lowest few of those, and each charge's shape at the next. r²SCAN+rVV10 also tried HSE06's lowest. rev-vdW-DF2 relaxed only r²SCAN+rVV10's lowest, or failing that HSE06's. Each of these three functionals has its own lattice, which is held. Forces were brought under 0.025 eV/Å. The charges from −2 to +2 were tried. The screened hybrid is a single point on HSE06's structure. It is r²SCAN with a share of exact exchange that follows the sheet's calculated screening, from 7% at short range to 100% at long range. Spin–orbit coupling is only in the values that name it, which are single points with any moment along the normal. Each listed charge's lowest state in the main cell was tested by our DFT code's search for lower electronic states. A charged cell is corrected to a lone defect by our own form of the dielectric-slab correction (after Komsa and others, Phys. Rev. X 4, 031044), with r²SCAN+rVV10's static polarisabilities and the far atoms' potentials.", "lab_check_and_known_error": "This kind missed its lab check for levels, sites and ionisation energies, and passed it for the type of doping. The levels were measured by tunnelling in Mo and W dichalcogenides on substrates, while these sheets are free, and are themselves uncertain by 0.1 to 0.35 eV. With spin–orbit shifts added, HSE06's one-electron levels missed 21 measured depths by 0.30 eV on average (14% of the gap, against a mark of 10%), mostly by being shallower, and ordered 87% of clearly different pairs rightly. Its charge transition levels missed 12 by 0.29 eV (15%), the screened hybrid's by 0.27 (14%), and both ordered only 55% rightly. HSE06 had the measured type of doping in 24 of 26 cases, and the site, shape or spin in 10 of 14, some of them measured on thicker crystals, and two hosts' ionisation energies missed by 3% on average. Before doubtful measurements were set aside those were 25 of 29, 10 of 15 and, for three hosts, 6%. No formation energy was checked against a measurement. In r²SCAN+rVV10, and mostly in Mo and W dichalcogenides, a cell about twice as large moved formation energies and levels by 0.02 eV on average (under 1% of the mean energy or gap), though a shallow carrier's can move by 0.2. In that functional VASP repeated 49 formation energies to 0.02 eV on average (0.7% of their mean size), and 99 levels to under 0.01 eV (0.3% of the gap). In 59 cases from across this kind, a search with three times the starts found an HSE06 state that was over 0.1 eV lower (4% of a typical gap) at 10 of 195 charges, by up to 0.85 eV, though at none in a Mo or W dichalcogenide.", "definitions": "A defect counts as named while its guests stay near their sites and no other atom leaves its own by most of a bond. Other defects of the same atoms, such as swaps, weren't searched in full. Charge transition levels are thermodynamic, between the lowest shapes and spins found at each charge, and include the weakly screened energy of charging a sheet in vacuum. Of the band gaps, only the screened hybrid's and G₀W₀'s have that energy too, so a level just beyond another method's edge (a negative depth) can be inside a free sheet's gap. The screened hybrid's depths can be a few tenths of an eV too large, as its gap is mostly wider than G₀W₀'s and lacks spin–orbit coupling. A substrate or a dielectric would narrow the gap, and make donors and acceptors shallower. A carrier spreads over the cell if its mean weight on the outer half of the atoms is over 60% of that on all. A charge that is only such a carrier isn't counted, and a method that doesn't hold a charge has no value for its levels. A defect that is positive at mid-gap acts as a donor, and one that is negative as an acceptor, while a neutral one may still be a deep trap. There two charges are given where a level lies within 0.1 eV, and a neutral defect's spread carrier counts as given up. The screening length is 2π times the in-plane polarisability. One-electron levels are Kohn–Sham eigenvalues above that method's valence band, aligned by the far atoms with no charge correction. They're among the ten bands on either side of the last filled one, less those that spread over the cell. Without spin or spin–orbit coupling each holds two electrons. HSE06's solid reservoirs have r²SCAN+rVV10's cells, which are scaled to its own minimum unless they hold layers, chains or molecules. In a limit that is rich in one of the host's elements, the monolayer sets the other's, and no further compound is considered. A method in which the monolayer is unstable against its elements has no such limits. Heights count from the bent sheet, and nearest atoms are in Å from the defect's middle, with z along the normal. Moments are Hirshfeld's. A small v is a vacancy.", "notes": ["At the charge +2, r²SCAN+rVV10 didn't hold a further hole at the defect.", "At the charge -2, r²SCAN+rVV10 didn't hold a further electron at the defect.", "In the screened hybrid the charge +1 is stable over less than 0.15 eV, which is within the method's error."], "host_values": {"lattice_constants_Å": {"HSE06": [3.284, 4.583], "r²SCAN+rVV10": [3.288, 4.587], "rev-vdW-DF2": [3.309, 4.541]}, "bonds_in_HSE06_Å": {"P–P": [2.2, 2.23]}, "band_gap_eV": {"HSE06": 1.6, "screened hybrid": 2.15, "r²SCAN+rVV10": 1.03, "rev-vdW-DF2": 0.78, "r²SCAN+rVV10 with spin–orbit coupling": 1.03, "G₀W₀ from r²SCAN, on HSE06's structure": 2.18}, "valence_band_from_the_vacuum_eV": {"HSE06": -5.46, "screened hybrid": -5.76, "r²SCAN+rVV10": -5.2, "rev-vdW-DF2": -5.16, "r²SCAN+rVV10 with spin–orbit coupling": -5.2}, "static_screening_length_in_r²SCAN+rVV10_Å": 32.4}, "formation_energy_when_neutral_eV": {"from diamond-structure Si and black P": {"HSE06": 0.96, "r²SCAN+rVV10": 0.88, "rev-vdW-DF2": 0.79}, "with P from the monolayer itself": {"HSE06": 0.96, "r²SCAN+rVV10": 0.97, "rev-vdW-DF2": 0.9}}, "charge_with_the_Fermi_level_at_mid_gap": {"HSE06": "0", "screened hybrid": "0", "r²SCAN+rVV10": "0", "rev-vdW-DF2": "0"}, "charges_stable_within_the_gap": {"HSE06": [0, -1], "screened hybrid": [1, 0, -1]}, "charge_transition_levels": [{"transition": "(+1/0)", "caution": "Some of these results are doubtful; see the notes after them.", "from_the_vacuum_eV": {"HSE06": -5.7, "screened hybrid": -5.71, "r²SCAN+rVV10": -5.49, "rev-vdW-DF2": -5.36, "r²SCAN+rVV10 with spin–orbit coupling": -5.49}, "above_the_valence_band_eV": {"HSE06": -0.24, "screened hybrid": 0.04, "r²SCAN+rVV10": -0.3, "rev-vdW-DF2": -0.2, "r²SCAN+rVV10 with spin–orbit coupling": -0.3}, "below_the_conduction_band_eV": {"HSE06": 1.84, "screened hybrid": 2.11, "r²SCAN+rVV10": 1.33, "rev-vdW-DF2": 0.98, "r²SCAN+rVV10 with spin–orbit coupling": 1.33}, "notes_on_the_results": {"caution": ["The defect overlaps its images, so this value depends on the cell's size. In r²SCAN+rVV10 it moves by -0.21 eV from Γ to the zone's boundary."]}}, {"transition": "(0/-1)", "from_the_vacuum_eV": {"HSE06": -4.43, "screened hybrid": -4.43, "r²SCAN+rVV10": -4.42, "rev-vdW-DF2": -4.5, "r²SCAN+rVV10 with spin–orbit coupling": -4.42}, "above_the_valence_band_eV": {"HSE06": 1.03, "screened hybrid": 1.33, "r²SCAN+rVV10": 0.77, "rev-vdW-DF2": 0.66, "r²SCAN+rVV10 with spin–orbit coupling": 0.77}, "below_the_conduction_band_eV": {"HSE06": 0.56, "screened hybrid": 0.82, "r²SCAN+rVV10": 0.26, "rev-vdW-DF2": 0.12, "r²SCAN+rVV10 with spin–orbit coupling": 0.26}}], "agreement_of_the_methods": "HSE06, r²SCAN+rVV10 and rev-vdW-DF2 agree on the sign of the formation energy from the elements, and span 0.17 eV, or 18% of the largest. HSE06, screened hybrid, r²SCAN+rVV10 and rev-vdW-DF2 agree on its charge at mid-gap. From the vacuum, the 4 functionals' (+1/0) levels span 0.35 eV, or 22% of HSE06's gap. From the vacuum, the 4 functionals' (0/-1) levels span 0.08 eV, or 5% of HSE06's gap.", "states": [{"charge": 1, "method": "HSE06", "net_spin_μB": 0, "structure": "One Si lies 0.27 Å inwards and 0.20 Å sideways from a site of P, with 3 P at 2.25 Å. The sheet bends by 0.4 Å across the cell.", "Bader_charges_e": ["Si +1.59"], "one_electron_levels_in_the_gap_eV": {"HSE06": ["0.42: empty, 75% on P, 25% on Si"], "r²SCAN+rVV10 with spin–orbit coupling": ["0.18 (×2): empty"]}, "charge_correction_eV": 0.57, "nearest_atoms": ["Si 0.00 0.00 0.42", "P 1.69 1.40 0.90", "P -1.69 1.40 0.90", "P 0.00 -0.74 -1.70", "P 1.63 -2.69 0.50", "P -1.63 -2.69 0.50", "P 1.63 2.46 -1.13", "P -1.63 2.46 -1.13", "P 3.35 0.03 0.61", "P -3.35 0.03 0.61"]}, {"charge": 0, "method": "HSE06", "net_spin_μB": 1, "structure": "One Si lies 0.13 Å inwards from a site of P, with 3 P at 2.25 Å. The sheet bends by 0.2 Å across the cell.", "largest_moments_μB": ["Si 0.47", "P 0.11"], "Bader_charges_e": ["Si +1.49"], "one_electron_levels_in_the_gap_eV": {"HSE06": ["0.97: down, empty, 63% on P, 37% on Si"], "r²SCAN+rVV10 with spin–orbit coupling": ["0.55: empty"]}, "nearest_atoms": ["Si 0.00 0.00 0.79", "P 1.71 1.44 1.03", "P -1.71 1.44 1.03", "P 0.00 -0.88 -1.30", "P 3.33 -0.03 0.88", "P -3.33 -0.03 0.88", "P 1.65 2.33 -1.02", "P -1.65 2.33 -1.02"]}, {"charge": -1, "method": "HSE06", "net_spin_μB": 0, "structure": "One Si lies 0.14 Å outwards and 0.10 Å sideways from a site of P, with 3 P at 2.29 (×2) and 2.32 Å.", "Bader_charges_e": ["Si +1.17"], "one_electron_levels_in_the_gap_eV": {"HSE06": ["0.44: filled, 73% on P, 27% on Si"], "r²SCAN+rVV10 with spin–orbit coupling": ["0.37 (×2): filled"]}, "charge_correction_eV": 0.61, "nearest_atoms": ["Si 0.00 0.00 1.24", "P 0.00 -0.75 -0.96", "P -1.66 1.57 1.12", "P 1.66 1.57 1.12", "P 3.30 0.12 1.08", "P -3.30 0.12 1.08"]}], "lowest_neutral_shapes_of_the_search": [{"method": "r²SCAN+rVV10, roughly, in the small cell", "above_the_lowest_eV": 0.0, "net_spin_μB": 1, "structure": "One Si lies 0.12 Å inwards from a site of P, with 3 P at 2.24 (×2) and 2.26 Å."}, {"method": "r²SCAN+rVV10, roughly, in the small cell", "above_the_lowest_eV": 0.33, "net_spin_μB": 1, "structure": "One P lies 1.00 Å outwards and 0.75 Å sideways from a site of P, with 1 P at 2.15 Å and 1 Si at 2.20 Å. From it, that site's other neighbours are 1 P at 3.69 Å. One Si lies 0.72 Å inwards and 0.89 Å sideways from a site of P, with 4 P at 2.20, 2.27, 2.29 and 2.37 Å. Those two sites are 2.20 Å apart, in one plane of atoms. The sheet bends by 0.2 Å across the cell."}, {"method": "r²SCAN+rVV10, roughly, in the small cell", "above_the_lowest_eV": 1.13, "net_spin_μB": 1, "structure": "One Si lies 0.82 Å inwards and 0.16 Å sideways from a site of P, with 4 P at 2.25, 2.27 and 2.29 (×2) Å. The sheet bends by 0.2 Å across the cell."}, {"method": "r²SCAN+rVV10, roughly, in the small cell", "above_the_lowest_eV": 2.06, "net_spin_μB": 1, "structure": "One P lies 0.26 Å outwards and 0.97 Å sideways from a site of P, with 2 P at 2.25 and 2.31 Å and 1 Si at 2.28 Å. From it, that site's other neighbours are 1 P at 3.07 Å. One P lies 0.65 Å outwards and 1.34 Å sideways from a site of P, with 3 P at 2.18, 2.25 and 2.55 Å. From it, that site's other neighbours are 1 P at 3.70 Å. One Si lies 0.81 Å inwards and 1.10 Å sideways from a site of P, with 4 P at 2.28, 2.30 and 2.32 (×2) Å. The sheet bends by 0.3 Å across the cell."}], "run_times": ["r²SCAN+rVV10 single point in our DFT code (48 atoms): 12 s on 4 vCPUs (AMD EPYC).", "r²SCAN+rVV10 rough relaxations of the search, up to eight in turn, in our DFT code, 15 runs (48 atoms): 87 to 959 s each on 4 vCPUs (AMD EPYC, Intel Xeon).", "relaxations with a learned potential, and not DFT (48 atoms): 8 s on one shared H100.", "relaxations with the learned potential PET-MAD, and not DFT (48 atoms): 166 s on 16 vCPUs (AMD EPYC).", "r²SCAN+rVV10 single point in our DFT code, 5 runs (144 atoms): 32 to 87 s each on 16 vCPUs (AMD EPYC, Intel Xeon).", "r²SCAN+rVV10 relaxation in our DFT code, 10 runs (144 atoms): 91 to 648 s each on 16 vCPUs (AMD EPYC, Intel Xeon).", "HSE06 single point in our DFT code (144 atoms): 13 s on one H200.", "HSE06 relaxation in our DFT code, 4 runs (144 atoms): 14 to 29 s each on one H200.", "HSE06 relaxation in our DFT code (144 atoms): 170 s on 16 vCPUs (AMD EPYC).", "HSE06 search for a lower electronic state in our DFT code, 3 runs (144 atoms): 22 to 31 s each on one H200.", "r²SCAN+rVV10 search for a lower electronic state in our DFT code, 3 runs (144 atoms): 136 to 1,628 s each on 16 vCPUs (AMD EPYC, Intel Xeon).", "screened hybrid single point in our DFT code (144 atoms): 35 s on one H200.", "screened hybrid single point with a search for a lower electronic state in our DFT code, 3 runs (144 atoms): 36 to 81 s each on one H200.", "rev-vdW-DF2 single point in our DFT code (144 atoms): 20 s on 16 vCPUs (AMD EPYC).", "rev-vdW-DF2 relaxation with a search for a lower electronic state in our DFT code, 3 runs (144 atoms): 70 to 258 s each on 16 vCPUs (AMD EPYC, Intel Xeon).", "r²SCAN+rVV10 spin–orbit single point in our DFT code (144 atoms): 10 s on one H100.", "r²SCAN+rVV10 spin–orbit single point with a search for a lower electronic state in our DFT code, 3 runs (144 atoms): 10 to 20 s each on one H200."]}